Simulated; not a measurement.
{"formula": "La4Bi2Sb", "space_group": "I-42d", "property": "magnetic ground state among collinear orders", "method": {"name": "r²SCAN+rVV10", "program": "dft", "known_error": "On metals with no moment on V to Ni or in an f shell in our tests, it told rightly whether a magnet has a net moment or is an antiferromagnet in 4 of 7, gave moments to 7 of 18 that have no magnetic order, and made weak magnets' moments several times too large. Its competing phases and elements may have used any of our builds. Put on one zero, their energies agreed within 0.13 meV per atom in nine of ten, but about one magnetic run in fifty ended in another state."}, "notes": ["The moments are spins alone, and a site's is that within a sphere whose radius is about 0.4 of its atom's shortest bond.", "The values with spin–orbit coupling rest on a further run, with no atom moved and the spins started along c. All the others leave it out."], "caution": "Some of these results are doubtful; see the notes after them.", "values": {"magnetic_order": "ferromagnetic", "kind_of_order_is_decided_in_this_method": true, "net_moment_μB_per_formula_unit": 2.14, "magnetisation_T": 0.11, "site_moments_μB": {"La": 0.22}, "spin_polarisation_at_fermi_level_percent": -20, "with_spin_orbit": {"sizes_of_spin_moments_μB": {"La": 0.22}, "net_spin_moment_μB_per_formula_unit": 2.14}, "without_it_on_the_same_k_points": {"sizes_of_spin_moments_μB": {"La": 0.22}, "net_spin_moment_μB_per_formula_unit": 2.11}, "list_of_orders": [{"order": "parallel spins", "energy_meV_per_magnetic_atom": 0}, {"order": "no moments", "energy_meV_per_magnetic_atom": 5.2}]}, "structure": {"cell": {"a": 9.79, "c": 9.819}, "sites": [["La", "16e", 0.0704, 0.183, 0.3009], ["Bi", "8d", 0.3787, 0.25, 0.125], ["Sb", "4a", 0, 0, 0]], "relaxed_in": "r²SCAN+rVV10", "starting_structure": "a calculated one from the Alexandria database"}, "ground_state": {"method": "r²SCAN+rVV10", "program": "dft", "energy_above_hull_meV_per_atom": 17}, "notes_on_the_results": {"notes": ["By their coarse meshes of k-points, the list's energies can be several meV off.", "The polarisation is averaged over about 0.1 eV, and is negative since it favours the minority spin.", "DFT often gives a metal weak moments that the real one lacks, so this one's may not be real.", "This is the lowest state found from nine collinear starts. The list's distances and energies, per La, are from rougher runs with fewer k-points, on the structure relaxed from parallel spins. With the two compared states relaxed and with the full k-points, the best other state lies 5.0 meV per La higher."]}}